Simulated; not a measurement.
{"formula": "La2Ni4AlSn3", "space_group": "P-4m2", "property": "electric field gradients and quadrupole couplings", "method": {"name": "r²SCAN", "program": "our DFT code", "known_error": "In our tests on 74 crystals, 83 quadrupole couplings of various elements lay typically 10% from the measured ones, and within 25% four times in five, though small ones can be far off."}, "notes": ["The gradients are for atoms at rest. Vzz is the tensor's principal value of largest size. A coupling is the size of eQVzz/h, for the isotope's tabulated quadrupole moment Q (Stone, IAEA, INDC(NDS)-0833, 2021). A site's number counts its element's sites in the structure's order.", "Spin–orbit coupling is left out, which can move the gradients at and beside Sn. In our tests it moved some heavy elements' by next to nothing, and Bi's in Bi₂Se₃ by over half."], "caution": "Some of these results are doubtful; see the notes after them.", "values": {"sites": {"La": {"Vzz_1e21_V_per_m2": 4.23, "asymmetry": 0.48, "isotope": "139La", "quadrupole_coupling_size_MHz": 21.1, "highest_NQR_line_MHz": 4.41}, "Ni1": {"Vzz_1e21_V_per_m2": 0.26, "asymmetry": 0.0, "isotope": "61Ni", "quadrupole_coupling_size_MHz": 1.01, "highest_NQR_line_MHz": 0.503}, "Ni2": {"Vzz_1e21_V_per_m2": 0.16, "asymmetry": 0.0, "isotope": "61Ni", "quadrupole_coupling_size_MHz": 0.641, "highest_NQR_line_MHz": 0.32}, "Ni3": {"Vzz_1e21_V_per_m2": 1.27, "asymmetry": 0.61, "isotope": "61Ni", "quadrupole_coupling_size_MHz": 4.98, "highest_NQR_line_MHz": 2.64}, "Al": {"Vzz_1e21_V_per_m2": -1.26, "asymmetry": 0.0, "Vzz_axis": "along c", "isotope": "27Al", "quadrupole_coupling_size_MHz": 4.47, "highest_NQR_line_MHz": 1.34}, "Sn1": {"Vzz_1e21_V_per_m2": -7.72, "asymmetry": 0.0}, "Sn2": {"Vzz_1e21_V_per_m2": 1.76, "asymmetry": 0.11}}}, "structure": {"cell": {"a": 4.389, "c": 10.207}, "sites": [["La", "2g", 0, 0.5, 0.2469], ["Ni", "1a", 0, 0, 0], ["Ni", "1b", 0.5, 0.5, 0], ["Ni", "2g", 0, 0.5, 0.6243], ["Al", "1c", 0.5, 0.5, 0.5], ["Sn", "1d", 0, 0, 0.5], ["Sn", "2g", 0, 0.5, 0.8736]], "relaxed_in": "r²SCAN", "starting_structure": "a calculated one from the Alexandria database"}, "ground_state": {"method": "r²SCAN", "program": "our DFT code", "energy_above_hull_meV_per_atom": 63, "magnetic_order": "none"}, "notes_on_the_results": {"notes": ["By Löwdin's projections, Al's p orbital along the axis of Vzz holds 0.87 electrons, and the two across it 0.72 each on average. These counts move charge from anions to cations, so they compare only between sites with like neighbours, and to about 0.03 electron. In our tests an imbalance of under 0.2 electron followed the gradient poorly.", "The gradient at Ni1, Ni2 and Ni3 is less sure than the known error says. In our repeats of gradients over 0.3 × 10²¹ V/m² that passed our other checks, our DFT code's and VASP's sizes differed by over a quarter at 17 of 48 sites of Ni and 12 of 44 of Ir, against 4% of all others.", "At La, Ni1, Ni2, Ni3, Sn1 and Sn2, a coarser mesh of k-points may change the gradient by up to a quarter, or by 0.04 × 10²¹ V/m² where it is small."]}, "run_times": {"this_property": ["Our DFT code, r²SCAN single point with electric field gradients, 2 runs (10 atoms): 29 s (968 k-points) and 47 s (2,028 k-points) on 16 vCPUs (AMD EPYC).", "Our DFT code, r²SCAN single point (10 atoms, 432 k-points): 49 s on 4 vCPUs (AMD EPYC).", "Together these used 24 vCPU-minutes."]}}